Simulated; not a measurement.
{"formula": "La2Ag3AuZn4", "space_group": "P-4m2", "property": "orbital make-up of the electronic states", "method": {"name": "r²SCAN, with Löwdin's projections of the states", "program": "our DFT code", "known_error": "In our tests on 61 crystals, our DFT code and VASP agreed within 0.05 eV on a centre and 1 point on a share nine times in ten, but another choice of orbitals often changes a share by 10 to 60% of itself, and typically moves a centre by 0.1 eV, or by 0.3 for an early metal's d and 0.7 for a metal's p."}, "notes": ["Our DFT code projects the states on free atoms' orbitals, made orthogonal by Löwdin's method, and our own script averages over energy, so counts and shares are approximate.", "A shell's centre is the mean energy of the middle 80% of its filled states, over all its element's atoms, and its marks are the means around their 10% and 90% points. Its count includes its share of the bonds, so a formally empty shell has one too.", "In our tests against measurement (in arXiv:1505.05245 and arXiv:2007.11150), r²SCAN put the d states of Zn and Cd 1.6 to 3.2 eV too high.", "Energies are from the Fermi level, and states are counted down to −12 eV, or −17 for La 5d and Zn 3d. A shell may have gaps between its marks, so its centre is a mean and needn't be a level. Weight in a distant band can pull a mark far out, and the centre too.", "Densities of states are of both spins, and are converged to about 5%, except beside narrow peaks and in dips. Those at the Fermi level are averaged over about 0.1 eV, so beside a steep edge they take in its tail.", "The d shell of La is wide enough to take in part of the neighbours' states, so its weight in the filled states and at the Fermi level can be too high.", "The f shell of La is empty in the free atom, so its count is mixed in from other states, and its weight in the filled states and at the Fermi level depends much on the projection.", "These states are calculated without spin–orbit coupling, which would split Au 5d."], "caution": "Some of these results are doubtful; see the notes after them.", "structure": {"cell": {"a": 4.56, "c": 10.053}, "sites": [["La", "2g", 0, 0.5, 0.2483], ["Ag", "1a", 0, 0, 0], ["Ag", "2g", 0, 0.5, 0.6237], ["Au", "1b", 0.5, 0.5, 0], ["Zn", "1c", 0.5, 0.5, 0.5], ["Zn", "1d", 0, 0, 0.5], ["Zn", "2g", 0, 0.5, 0.875]], "relaxed_in": "r²SCAN", "starting_structure": "a calculated one from the Alexandria database"}, "values": {"filled_shells": {"La 5d": {"electrons_per_atom": 2.5, "centre_eV": -2.08, "lower_mark_eV": -6.1, "upper_mark_eV": -0.2}, "La 4f": {"electrons_per_atom": 0.2, "centre_eV": -1.59, "lower_mark_eV": -5.6, "upper_mark_eV": -0.1}, "Ag 4d": {"electrons_per_atom": 9.8, "centre_eV": -5.26, "lower_mark_eV": -6.5, "upper_mark_eV": -4.5}, "Au 5d": {"electrons_per_atom": 9.7, "centre_eV": -4.87, "lower_mark_eV": -6.5, "upper_mark_eV": -3.9}, "Zn 3d": {"electrons_per_atom": 10.0, "centre_eV": -7.49, "lower_mark_eV": -7.7, "upper_mark_eV": -6.7}}, "states_at_the_fermi_level_per_eV_per_atom": 0.78, "mean_states_per_eV_per_atom_in_ranges_from_the_fermi_level": {"−1.5 to 0 eV": 0.43, "−0.3 to 0 eV": 0.62, "0 to 0.3 eV": 0.81, "0 to 1.5 eV": 0.59}, "shares_at_the_fermi_level_percent": {"La 5d": 47, "La 4f": 4, "Ag 4d": 2, "Au 5d": 1, "the rest": 46}, "states_at_the_fermi_level_per_eV_per_atom_of_its_element": {"La 5d": 1.84, "La 4f": 0.15, "Ag 4d": 0.052, "Au 5d": 0.072, "Zn 3d": 0.009}}, "ground_state": {"method": "r²SCAN", "program": "our DFT code", "energy_above_hull_meV_per_atom": 63, "magnetic_order": "none"}, "notes_on_the_results": {"notes": ["Within 1.5 eV of the Fermi level the density of states, per eV and atom and averaged over about 0.1 eV, is highest (0.82) at +0.10 eV. Within 1.5 eV of the Fermi level it is lowest (0.27) at −1.45 eV.", "The rest of the states lies in shells that aren't named, such as most elements' outer s, or in no orbital, as between the atoms. At the Fermi level it is so large that the named shells are a poor description. Most metals' empty p shells aren't projected on, so their neighbours' counts and shares take in part of that weight.", "The remaining notes are on the crystal's structure and ground state.", "The crystal's relaxation moved far from the starting structure."]}, "run_times": {"this_property": ["Our DFT code, r²SCAN single point with density of states (10 atoms, 256 k-points, 1,575-point k-mesh for the density of states): 30 s on 16 vCPUs (AMD EPYC)."]}}